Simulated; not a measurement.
{"material": "amorphous Mg₀.₆Zr₀.₄O₁.₄ on Ga₂AsP", "family": "amorphous insulators on silicon, germanium and other cubic channels", "design": {"channel": "Ga2AsP", "host": "Mg", "guest": "Zr", "share": 0.4, "nitrogen": 0}, "what": "one periodic stack of amorphous Mg₀.₆Zr₀.₄O₁.₄ and Ga₂AsP(001), with two interfaces", "formula": "Ga48Mg34Zr23As20O92P20", "method": "A stack is periodic, with two abrupt interfaces on Ga₂AsP(001), and has no native oxide, interlayer, hydrogen or fixed charge. Both of the channel's faces end in Ga. The insulator has just enough extra anions to take the electrons of the faces' cut bonds. The channel is an unstrained, ordered cell of eight atoms, and not a random alloy. The insulator was melted and quenched between the faces by the learned potential PET-MAD, with every mass set to 25 u, under restraints that keep the channel whole, its back bonds free of anions, the anions apart and the film unpolarised. Then r²SCAN relaxed it for up to about eight steps at one k-point, with the channel's inner planes held, and lined up the two sides by the potentials at their atoms. The insulator's edges are medians over 6 cells of the glass alone, which PET-MAD quenched and r²SCAN relaxed. They are from PBE0 with 1/ε∞ of exact exchange, in one snapshot of PET-MAD's zero-point and 300 K vibrations. The channel's edges are HSE06's at r²SCAN's lattice, with the valence edge raised as spin–orbit coupling raises r²SCAN's. The code is our DFT code, but for the channel's lattice and spin–orbit shift and the glass's ε∞, which are VASP's.", "check_against_measurements": {"summary": "This method failed its check, against internal photoemission from one group on 12 channels and photoemission from seven groups on silicon. Between channels, a change in the insulator's conduction edge over the channel's valence edge was 0.68 eV off (root mean square), where 0.5 was allowed and predicting no change gives 0.70. A change of insulator was 0.69 eV off for electrons, against 0.64, and 0.87 for holes, against 0.92. Without silica, both were about twice as far off as predicting no change. Against internal photoemission, the conduction edges of insulators other than silica lay 0.5 eV too low on silicon, on average, and 0.5 eV too high on germanium. Barriers for holes were 0.7 eV too high on average, and Al₂O₃'s and HfO₂'s on silicon 0.9 to 2.3 eV too high. Nine of the alloy channels weren't compared, SiGe among them. The channel's gap, which the barrier for electrons subtracts, is unchecked, as are the density, the permittivity and the bonds.", "properties": {}}, "caveats": ["The potential feels no long-range field, and it sets where the ions near the interface end up, and so the interface's dipole. Melting eight pairs again in r²SCAN moved their mean barriers by up to 0.7 eV, and the standard errors leave that out.", "A stack has a gap if r²SCAN gives it over 0.3 eV at its one k-point. The others are averaged in, and the mean is unsound if they are the majority.", "By our own rule, a cell is partly crystallised if its cations' strongest Bragg peak is over half a perfect crystal's. Glassy ones have 0.15 to 0.4 of it, and some lie between.", "The hybrid's gaps of these glasses can miss those of real films by about 2 eV either way. Silica's is 9.9 eV against a measured 8.9 (Afanas'ev and Stesmans, 2000)."], "this_stack": {"electron_barrier_ev": 1.318, "hole_barrier_ev": 2.886, "r2scan_gap_at_one_k_point_ev": 1.988}, "mean_of_all_stacks": {"electron_barrier_ev": 1.433, "hole_barrier_ev": 2.771, "percent_with_a_gap": 100.0}, "partly_crystallised": false, "strongest_bragg_peak_of_the_cations": 0.209, "mean_atom_of_the_channel_faces": {"bonds_to_insulator_anions": 2.0, "bonds_to_insulator_cations": 0.188, "bonds_along_the_face": 0.0, "share_with_under_four_bonds": 0.0}, "largest_force_left_ev_angstrom": 0.214, "quench_ps": 13.8, "structure_from_learned_potential": {"lattice_angstrom": [[11.115, 0.0, 0.0], [0.0, 11.115, 0.0], [0.0, 0.0, 31.519]], "sites_fractional": [["Ga", 0.9946, 0.9951, 0.4316], ["Ga", 0.1965, 0.2223, 0.4407], ["Ga", 0.9878, 0.4779, 0.4381], ["Ga", 0.2704, 0.7845, 0.4402], ["Ga", 0.4804, 0.991, 0.4493], ["Ga", 0.7893, 0.2644, 0.4388], ["Ga", 0.5118, 0.49, 0.4473], ["Ga", 0.7659, 0.8002, 0.4502], ["P", 0.1201, 0.372, 0.3932], ["As", 0.3693, 0.1294, 0.403], ["P", 0.1324, 0.8777, 0.3932], ["As", 0.3738, 0.6166, 0.4022], ["P", 0.6373, 0.3792, 0.3998], ["As", 0.8777, 0.1282, 0.3891], ["P", 0.6229, 0.8862, 0.4012], ["As", 0.8697, 0.6367, 0.4048], ["Ga", 0.0061, 0.2519, 0.3486], ["Ga", 0.2505, 0.0061, 0.3521], ["Ga", 0.0051, 0.7473, 0.354], ["Ga", 0.2476, 0.5017, 0.3533], ["Ga", 0.5086, 0.2532, 0.3559], ["Ga", 0.7408, 0.9997, 0.3522], ["Ga", 0.5034, 0.7476, 0.3564], ["Ga", 0.7474, 0.5082, 0.3547], ["P", 0.125, 0.125, 0.3086], ["As", 0.375, 0.375, 0.3086], ["P", 0.125, 0.625, 0.3086], ["As", 0.375, 0.875, 0.3086], ["P", 0.625, 0.125, 0.3086], ["As", 0.875, 0.375, 0.3086], ["P", 0.625, 0.625, 0.3086], ["As", 0.875, 0.875, 0.3086], ["Ga", 0.0044, 0.0, 0.2645], ["Ga", 0.2456, 0.25, 0.2645], ["Ga", 0.0044, 0.5, 0.2645], ["Ga", 0.2456, 0.75, 0.2645], ["Ga", 0.5044, 0.0, 0.2645], ["Ga", 0.7456, 0.25, 0.2645], ["Ga", 0.5044, 0.5, 0.2645], ["Ga", 0.7456, 0.75, 0.2645], ["P", 0.125, 0.375, 0.2204], ["As", 0.375, 0.125, 0.2204], ["P", 0.125, 0.875, 0.2204], ["As", 0.375, 0.625, 0.2204], ["P", 0.625, 0.375, 0.2204], ["As", 0.875, 0.125, 0.2204], ["P", 0.625, 0.875, 0.2204], ["As", 0.875, 0.625, 0.2204], ["Ga", 0.0044, 0.25, 0.1763], ["Ga", 0.2456, 0.0, 0.1763], ["Ga", 0.0044, 0.75, 0.1763], ["Ga", 0.2456, 0.5, 0.1763], ["Ga", 0.5044, 0.25, 0.1763], ["Ga", 0.7456, 0.0, 0.1763], ["Ga", 0.5044, 0.75, 0.1763], ["Ga", 0.7456, 0.5, 0.1763], ["P", 0.125, 0.125, 0.1322], ["As", 0.375, 0.375, 0.1322], ["P", 0.125, 0.625, 0.1322], ["As", 0.375, 0.875, 0.1322], ["P", 0.625, 0.125, 0.1322], ["As", 0.875, 0.375, 0.1322], ["P", 0.625, 0.625, 0.1322], ["As", 0.875, 0.875, 0.1322], ["Ga", 0.0029, 0.0018, 0.0872], ["Ga", 0.2523, 0.2397, 0.0893], ["Ga", 0.0072, 0.4969, 0.0866], ["Ga", 0.2466, 0.7476, 0.0865], ["Ga", 0.5081, 0.9961, 0.0875], ["Ga", 0.7477, 0.2471, 0.0859], ["Ga", 0.5065, 0.4987, 0.0876], ["Ga", 0.7553, 0.7417, 0.0883], ["P", 0.1414, 0.3715, 0.0459], ["As", 0.3616, 0.1022, 0.0428], ["P", 0.1114, 0.8647, 0.0431], ["As", 0.3915, 0.6348, 0.0425], ["P", 0.6151, 0.362, 0.0417], ["As", 0.8903, 0.1359, 0.0395], ["P", 0.649, 0.881, 0.0463], ["As", 0.8708, 0.6096, 0.0391], ["Ga", 0.0511, 0.2415, 0.9964], ["Ga", 0.2129, 0.9903, 0.9952], ["Ga", 0.9771, 0.7586, 0.9963], ["Ga", 0.2842, 0.4789, 0.0047], ["Ga", 0.4716, 0.2437, 0.0012], ["Ga", 0.7822, 0.9877, 0.9978], ["Ga", 0.5492, 0.7469, 0.0023], ["Ga", 0.722, 0.4926, 0.9954], ["Mg", 0.268, 0.9567, 0.8941], ["Mg", 0.6085, 0.6988, 0.919], ["O", 0.1679, 0.6479, 0.7135], ["Mg", 0.7374, 0.0141, 0.498], ["Zr", 0.5049, 0.317, 0.7517], ["Zr", 0.7564, 0.4325, 0.7748], ["O", 0.1393, 0.8476, 0.6465], ["O", 0.1915, 0.5732, 0.9701], ["O", 0.2001, 0.5411, 0.8886], ["Zr", 0.068, 0.4993, 0.9269], ["O", 0.27, 0.0338, 0.6121], ["O", 0.4738, 0.382, 0.492], ["O", 0.3899, 0.9199, 0.6713], ["O", 0.8875, 0.5538, 0.7535], ["O", 0.6912, 0.8243, 0.5057], ["O", 0.7104, 0.0814, 0.9564], ["Mg", 0.023, 0.7024, 0.6261], ["Mg", 0.5677, 0.5755, 0.8233], ["O", 0.7475, 0.5614, 0.8225], ["Zr", 0.2144, 0.0179, 0.6751], ["O", 0.4145, 0.6769, 0.727], ["O", 0.2609, 0.3395, 0.6408], ["O", 0.7785, 0.6657, 0.9061], ["O", 0.7442, 0.88, 0.6099], ["O", 0.196, 0.9044, 0.7236], ["O", 0.0225, 0.7026, 0.9398], ["Mg", 0.5703, 0.2364, 0.5069], ["Mg", 0.0534, 0.7943, 0.7144], ["O", 0.5806, 0.6008, 0.4833], ["O", 0.6209, 0.6135, 0.9752], ["Mg", 0.4659, 0.1086, 0.6734], ["Mg", 0.3679, 0.5182, 0.8711], ["O", 0.0683, 0.528, 0.6356], ["O", 0.2038, 0.3047, 0.4899], ["O", 0.7474, 0.0269, 0.7919], ["O", 0.9714, 0.823, 0.7671], ["O", 0.0128, 0.0598, 0.7894], ["O", 0.5972, 0.6473, 0.564], ["O", 0.2428, 0.7784, 0.8764], ["O", 0.3929, 0.6075, 0.8103], ["Mg", 0.5518, 0.2858, 0.8517], ["Mg", 0.746, 0.7435, 0.5628], ["O", 0.1379, 0.5122, 0.7998], ["O", 0.2595, 0.976, 0.8181], ["Mg", 0.5636, 0.9044, 0.6342], ["O", 0.1616, 0.7678, 0.4835], ["O", 0.348, 0.4116, 0.7387], ["Zr", 0.7477, 0.2426, 0.9214], ["Zr", 0.3094, 0.7603, 0.6882], ["O", 0.9038, 0.3799, 0.5646], ["O", 0.0822, 0.2052, 0.5574], ["Zr", 0.4215, 0.0396, 0.562], ["O", 0.9661, 0.4918, 0.8744], ["Zr", 0.1864, 0.8831, 0.5827], ["Mg", 0.2904, 0.2207, 0.84], ["O", 0.3656, 0.3572, 0.9754], ["O", 0.968, 0.7546, 0.845], ["Zr", 0.8815, 0.8036, 0.9036], ["O", 0.8229, 0.1649, 0.6297], ["O", 0.5898, 0.0701, 0.7141], ["O", 0.6954, 0.7533, 0.7692], ["Mg", 0.0047, 0.5415, 0.7002], ["O", 0.5606, 0.2927, 0.67], ["O", 0.2595, 0.8931, 0.9527], ["O", 0.4199, 0.1999, 0.7916], ["O", 0.5235, 0.0764, 0.6153], ["O", 0.8719, 0.9274, 0.4645], ["O", 0.2592, 0.1334, 0.896], ["O", 0.059, 0.5215, 0.4894], ["O", 0.6827, 0.3663, 0.8822], ["O", 0.8011, 0.0834, 0.55], ["Zr", 0.0895, 0.9091, 0.8136], ["O", 0.2107, 0.7492, 0.7976], ["Zr", 0.5044, 0.7422, 0.5172], ["Mg", 0.7729, 0.7326, 0.6537], ["Mg", 0.0315, 0.393, 0.8261], ["O", 0.9332, 0.7094, 0.6807], ["O", 0.6233, 0.3189, 0.5609], ["Mg", 0.2394, 0.3117, 0.7022], ["O", 0.0927, 0.146, 0.6527], ["O", 0.3166, 0.1434, 0.7082], ["O", 0.3932, 0.3419, 0.8716], ["Mg", 0.7025, 0.1862, 0.6888], ["Zr", 0.1801, 0.6289, 0.5194], ["O", 0.877, 0.1541, 0.7097], ["Mg", 0.9012, 0.4985, 0.6089], ["Zr", 0.5616, 0.9997, 0.9191], ["O", 0.3579, 0.6334, 0.5205], ["O", 0.4444, 0.928, 0.8763], ["O", 0.186, 0.4514, 0.5558], ["O", 0.9154, 0.3464, 0.4678], ["Zr", 0.2693, 0.5741, 0.764], ["O", 0.8656, 0.6664, 0.5978], ["O", 0.2592, 0.9786, 0.5348], ["O", 0.0669, 0.3622, 0.7075], ["O", 0.553, 0.8407, 0.9525], ["Zr", 0.8652, 0.011, 0.599], ["Mg", 0.6685, 0.4452, 0.6732], ["Mg", 0.5022, 0.6091, 0.6145], ["O", 0.1447, 0.7036, 0.576], ["O", 0.3694, 0.2194, 0.5653], ["Mg", 0.7803, 0.2552, 0.5729], ["Mg", 0.3554, 0.0391, 0.7692], ["Mg", 0.5913, 0.6643, 0.7153], ["O", 0.0579, 0.319, 0.9418], ["O", 0.6384, 0.8331, 0.6916], ["Mg", 0.2089, 0.2046, 0.601], ["O", 0.4852, 0.1538, 0.9495], ["O", 0.1141, 0.1071, 0.9689], ["Mg", 0.1093, 0.0661, 0.5221], ["Mg", 0.2096, 0.7302, 0.9369], ["O", 0.8908, 0.3168, 0.7972], ["O", 0.6276, 0.137, 0.8774], ["O", 0.41, 0.8474, 0.4681], ["O", 0.6974, 0.2685, 0.7482], ["Zr", 0.0728, 0.1541, 0.8976], ["Zr", 0.3717, 0.7977, 0.8318], ["Zr", 0.2427, 0.5001, 0.6152], ["O", 0.4667, 0.8584, 0.5723], ["O", 0.1167, 0.2566, 0.8487], ["O", 0.0909, 0.1008, 0.4626], ["O", 0.842, 0.4053, 0.66], ["Mg", 0.3296, 0.3595, 0.5286], ["O", 0.4991, 0.6479, 0.8754], ["O", 0.4711, 0.902, 0.7791], ["O", 0.4277, 0.4626, 0.5879], ["O", 0.0586, 0.9766, 0.8758], ["O", 0.6338, 0.6098, 0.6554], ["O", 0.8792, 0.1655, 0.888], ["O", 0.5708, 0.4002, 0.8032], ["Mg", 0.7635, 0.047, 0.8548], ["O", 0.6303, 0.4928, 0.732], ["Mg", 0.4947, 0.298, 0.6056], ["Mg", 0.1264, 0.6471, 0.844], ["Mg", 0.3575, 0.2556, 0.9243], ["Zr", 0.6266, 0.9244, 0.7497], ["Zr", 0.9623, 0.2653, 0.6706], ["Zr", 0.0383, 0.3509, 0.5231], ["Zr", 0.8566, 0.7005, 0.7893], ["Mg", 0.7919, 0.5038, 0.8825], ["O", 0.3386, 0.6505, 0.6372], ["O", 0.7383, 0.9079, 0.8893], ["O", 0.8755, 0.8716, 0.9685], ["O", 0.7078, 0.1776, 0.4768], ["O", 0.7973, 0.3959, 0.9552], ["O", 0.0264, 0.9535, 0.5707], ["Mg", 0.5603, 0.482, 0.5393], ["O", 0.5191, 0.056, 0.5046], ["Zr", 0.8703, 0.1506, 0.7726]]}, "structure_after_r2scan": {"lattice_angstrom": [[11.115, 0.0, 0.0], [0.0, 11.115, 0.0], [0.0, 0.0, 31.519]], "sites_fractional": [["Ga", 0.9933, 0.0028, 0.4317], ["Ga", 0.1962, 0.2272, 0.4408], ["Ga", 0.989, 0.4855, 0.4361], ["Ga", 0.2697, 0.7993, 0.4443], ["Ga", 0.4883, 0.9984, 0.4487], ["Ga", 0.7896, 0.2732, 0.4401], ["Ga", 0.5163, 0.5004, 0.4467], ["Ga", 0.7655, 0.8088, 0.4514], ["P", 0.1206, 0.3748, 0.3925], ["As", 0.369, 0.1324, 0.4035], ["P", 0.1305, 0.8798, 0.3954], ["As", 0.3688, 0.6234, 0.4042], ["P", 0.6376, 0.3832, 0.3996], ["As", 0.8738, 0.1337, 0.3899], ["P", 0.6249, 0.8895, 0.4008], ["As", 0.8672, 0.6424, 0.4046], ["Ga", 0.0065, 0.2526, 0.3487], ["Ga", 0.2507, 0.0062, 0.3528], ["Ga", 0.0055, 0.7481, 0.3544], ["Ga", 0.2493, 0.5039, 0.3535], ["Ga", 0.5088, 0.2541, 0.3561], ["Ga", 0.7421, 0.0013, 0.352], ["Ga", 0.5028, 0.7487, 0.357], ["Ga", 0.7488, 0.5095, 0.3543], ["P", 0.125, 0.125, 0.3086], ["As", 0.375, 0.375, 0.3086], ["P", 0.125, 0.625, 0.3086], ["As", 0.375, 0.875, 0.3086], ["P", 0.625, 0.125, 0.3086], ["As", 0.875, 0.375, 0.3086], ["P", 0.625, 0.625, 0.3086], ["As", 0.875, 0.875, 0.3086], ["Ga", 0.0044, 0.0, 0.2645], ["Ga", 0.2456, 0.25, 0.2645], ["Ga", 0.0044, 0.5, 0.2645], ["Ga", 0.2456, 0.75, 0.2645], ["Ga", 0.5044, 0.0, 0.2645], ["Ga", 0.7456, 0.25, 0.2645], ["Ga", 0.5044, 0.5, 0.2645], ["Ga", 0.7456, 0.75, 0.2645], ["P", 0.125, 0.375, 0.2204], ["As", 0.375, 0.125, 0.2204], ["P", 0.125, 0.875, 0.2204], ["As", 0.375, 0.625, 0.2204], ["P", 0.625, 0.375, 0.2204], ["As", 0.875, 0.125, 0.2204], ["P", 0.625, 0.875, 0.2204], ["As", 0.875, 0.625, 0.2204], ["Ga", 0.0044, 0.25, 0.1763], ["Ga", 0.2456, 0.0, 0.1763], ["Ga", 0.0044, 0.75, 0.1763], ["Ga", 0.2456, 0.5, 0.1763], ["Ga", 0.5044, 0.25, 0.1763], ["Ga", 0.7456, 0.0, 0.1763], ["Ga", 0.5044, 0.75, 0.1763], ["Ga", 0.7456, 0.5, 0.1763], ["P", 0.125, 0.125, 0.1322], ["As", 0.375, 0.375, 0.1322], ["P", 0.125, 0.625, 0.1322], ["As", 0.375, 0.875, 0.1322], ["P", 0.625, 0.125, 0.1322], ["As", 0.875, 0.375, 0.1322], ["P", 0.625, 0.625, 0.1322], ["As", 0.875, 0.875, 0.1322], ["Ga", 0.0016, 0.003, 0.0875], ["Ga", 0.2513, 0.2402, 0.0893], ["Ga", 0.0071, 0.4978, 0.0866], ["Ga", 0.2456, 0.7468, 0.0865], ["Ga", 0.5068, 0.998, 0.0876], ["Ga", 0.7467, 0.2472, 0.086], ["Ga", 0.5061, 0.4996, 0.0871], ["Ga", 0.7531, 0.7429, 0.0874], ["P", 0.141, 0.3719, 0.0462], ["As", 0.3585, 0.1017, 0.0426], ["P", 0.1082, 0.864, 0.0441], ["As", 0.3884, 0.6343, 0.042], ["P", 0.6137, 0.3603, 0.0413], ["As", 0.8887, 0.1372, 0.0394], ["P", 0.647, 0.8857, 0.0456], ["As", 0.8695, 0.6073, 0.0384], ["Ga", 0.0489, 0.2434, 0.9967], ["Ga", 0.2075, 0.9892, 0.996], ["Ga", 0.976, 0.7586, 0.9964], ["Ga", 0.2833, 0.4757, 0.0038], ["Ga", 0.4703, 0.2417, 0.0005], ["Ga", 0.7802, 0.9919, 0.9964], ["Ga", 0.5439, 0.7518, 0.003], ["Ga", 0.7181, 0.4911, 0.9947], ["Mg", 0.2625, 0.9559, 0.8993], ["Mg", 0.6029, 0.6827, 0.9225], ["O", 0.1757, 0.6521, 0.7147], ["Mg", 0.7474, 0.025, 0.5008], ["Zr", 0.5064, 0.34, 0.7481], ["Zr", 0.7512, 0.4455, 0.7792], ["O", 0.1694, 0.8515, 0.6363], ["O", 0.1905, 0.5695, 0.9696], ["O", 0.1995, 0.5569, 0.8896], ["Zr", 0.062, 0.5057, 0.9263], ["O", 0.2845, 0.0536, 0.6106], ["O", 0.4849, 0.3917, 0.491], ["O", 0.3944, 0.9307, 0.6727], ["O", 0.8814, 0.5707, 0.7567], ["O", 0.6913, 0.8361, 0.5067], ["O", 0.7102, 0.082, 0.9539], ["Mg", 0.0374, 0.7174, 0.6241], ["Mg", 0.5573, 0.5899, 0.8274], ["O", 0.7389, 0.5768, 0.8249], ["Zr", 0.2021, 0.0211, 0.6671], ["O", 0.4189, 0.6931, 0.7247], ["O", 0.2581, 0.3415, 0.6359], ["O", 0.7746, 0.6678, 0.9083], ["O", 0.7738, 0.9015, 0.6149], ["O", 0.1875, 0.9096, 0.7162], ["O", 0.019, 0.701, 0.9402], ["Mg", 0.5729, 0.2463, 0.5087], ["Mg", 0.0581, 0.7894, 0.7234], ["O", 0.593, 0.6094, 0.4819], ["O", 0.618, 0.6161, 0.98], ["Mg", 0.4554, 0.1053, 0.6685], ["Mg", 0.3651, 0.496, 0.8824], ["O", 0.0762, 0.5384, 0.6343], ["O", 0.2083, 0.3173, 0.4882], ["O", 0.7391, 0.0421, 0.7898], ["O", 0.9585, 0.8396, 0.7699], ["O", 0.9965, 0.0744, 0.7931], ["O", 0.5972, 0.6693, 0.5642], ["O", 0.2322, 0.7979, 0.8723], ["O", 0.4021, 0.6635, 0.8095], ["Mg", 0.5458, 0.2862, 0.8448], ["Mg", 0.7525, 0.7626, 0.5646], ["O", 0.1559, 0.5258, 0.8008], ["O", 0.2485, 0.009, 0.8117], ["Mg", 0.6202, 0.9461, 0.6486], ["O", 0.1841, 0.797, 0.4954], ["O", 0.3484, 0.4313, 0.7348], ["Zr", 0.74, 0.2439, 0.9153], ["Zr", 0.3114, 0.7747, 0.6845], ["O", 0.9115, 0.3926, 0.5635], ["O", 0.0813, 0.2159, 0.5561], ["Zr", 0.4287, 0.0486, 0.56], ["O", 0.9639, 0.4964, 0.8738], ["Zr", 0.2158, 0.8796, 0.5718], ["Mg", 0.2848, 0.2033, 0.8388], ["O", 0.3658, 0.3549, 0.9735], ["O", 0.9626, 0.7623, 0.8467], ["Zr", 0.8758, 0.8056, 0.9048], ["O", 0.8199, 0.1859, 0.6284], ["O", 0.6057, 0.0612, 0.7004], ["O", 0.6844, 0.7736, 0.776], ["Mg", 0.0111, 0.5455, 0.6972], ["O", 0.5633, 0.3099, 0.6703], ["O", 0.253, 0.885, 0.9551], ["O", 0.4232, 0.2145, 0.7858], ["O", 0.5355, 0.0757, 0.6125], ["O", 0.8741, 0.9328, 0.4653], ["O", 0.2506, 0.1288, 0.8969], ["O", 0.0619, 0.5362, 0.4863], ["O", 0.7017, 0.3529, 0.867], ["O", 0.8315, 0.0916, 0.5504], ["Zr", 0.0764, 0.9247, 0.8155], ["O", 0.1956, 0.7763, 0.7934], ["Zr", 0.5049, 0.7464, 0.5143], ["Mg", 0.79, 0.7395, 0.6551], ["Mg", 0.0393, 0.4063, 0.8248], ["O", 0.9518, 0.7178, 0.6807], ["O", 0.6338, 0.334, 0.561], ["Mg", 0.2446, 0.3241, 0.6984], ["O", 0.0542, 0.1174, 0.6458], ["O", 0.3052, 0.1504, 0.7027], ["O", 0.3898, 0.325, 0.8711], ["Mg", 0.7031, 0.1998, 0.6854], ["Zr", 0.1904, 0.6294, 0.5167], ["O", 0.875, 0.1744, 0.7091], ["Mg", 0.9093, 0.5115, 0.6076], ["Zr", 0.5631, 0.9965, 0.9181], ["O", 0.3687, 0.6222, 0.5135], ["O", 0.4363, 0.9354, 0.8742], ["O", 0.1923, 0.4574, 0.5533], ["O", 0.9186, 0.3562, 0.467], ["Zr", 0.2834, 0.5927, 0.763], ["O", 0.8726, 0.6789, 0.598], ["O", 0.2608, 0.021, 0.5326], ["O", 0.0724, 0.3626, 0.7036], ["O", 0.5478, 0.8363, 0.9507], ["Zr", 0.8999, 0.0305, 0.6016], ["Mg", 0.6785, 0.4595, 0.6726], ["Mg", 0.5081, 0.6209, 0.6149], ["O", 0.1628, 0.6967, 0.5742], ["O", 0.3897, 0.2332, 0.5605], ["Mg", 0.7895, 0.263, 0.5697], ["Mg", 0.3455, 0.0637, 0.7603], ["Mg", 0.5945, 0.6733, 0.7147], ["O", 0.0464, 0.324, 0.9427], ["O", 0.6644, 0.8332, 0.6957], ["Mg", 0.2269, 0.215, 0.5909], ["O", 0.4828, 0.1444, 0.9501], ["O", 0.113, 0.1096, 0.9695], ["Mg", 0.0964, 0.0705, 0.5224], ["Mg", 0.2088, 0.7251, 0.9332], ["O", 0.896, 0.3362, 0.7942], ["O", 0.6208, 0.1364, 0.8758], ["O", 0.4172, 0.8545, 0.4663], ["O", 0.6913, 0.2768, 0.7511], ["Zr", 0.0672, 0.1627, 0.8978], ["Zr", 0.3561, 0.8407, 0.8231], ["Zr", 0.2476, 0.5096, 0.6128], ["O", 0.4106, 0.8573, 0.562], ["O", 0.1164, 0.2656, 0.8499], ["O", 0.0873, 0.1104, 0.4625], ["O", 0.8519, 0.4236, 0.6607], ["Mg", 0.3384, 0.3742, 0.5248], ["O", 0.5103, 0.5864, 0.8856], ["O", 0.4634, 0.9317, 0.7742], ["O", 0.4352, 0.4747, 0.5871], ["O", 0.0506, 0.9849, 0.877], ["O", 0.6423, 0.6214, 0.6546], ["O", 0.8763, 0.1652, 0.8864], ["O", 0.5554, 0.423, 0.8014], ["Mg", 0.7615, 0.0484, 0.8524], ["O", 0.6371, 0.5024, 0.7313], ["Mg", 0.5044, 0.3135, 0.6044], ["Mg", 0.1352, 0.6632, 0.8427], ["Mg", 0.3563, 0.2428, 0.9241], ["Zr", 0.629, 0.9361, 0.7501], ["Zr", 0.9613, 0.2729, 0.6666], ["Zr", 0.0423, 0.3611, 0.5211], ["Zr", 0.847, 0.7136, 0.7931], ["Mg", 0.7852, 0.5045, 0.8834], ["O", 0.3452, 0.6515, 0.638], ["O", 0.7342, 0.9106, 0.8877], ["O", 0.8746, 0.873, 0.9692], ["O", 0.7178, 0.1917, 0.4819], ["O", 0.7716, 0.4054, 0.9473], ["O", 0.0424, 0.9512, 0.5683], ["Mg", 0.5686, 0.4944, 0.5384], ["O", 0.5304, 0.0606, 0.504], ["Zr", 0.8629, 0.171, 0.7715]]}, "definitions": "The barrier for holes is the channel's valence edge less the insulator's, and that for electrons is the insulator's conduction edge less the channel's. By our own rule, the glass's valence edge passes over one filled level for every 20 anions, which in oxides usually puts it 0.2 to 0.7 eV under the highest, and with nitrogen can put it further. Its conduction edge passes over up to as many empty levels that are spread over fewer than ten atoms.", "run_times": ["r²SCAN and HSE06 on the channel's crystal in our DFT code (8 atoms): 49 s on 16 vCPUs (AMD EPYC).", "melt, quench and vibrations of the glass with PET-MAD, 6 runs (113 atoms): 1,947 to 2,046 s each on 4 vCPUs (AMD EPYC).", "r²SCAN relaxation of the glass in our DFT code, 6 runs (113 atoms): 136 to 338 s each on 16 vCPUs (AMD EPYC, Intel Xeon).", "levels of the glass in our DFT code, once with HSE06 and twice with dielectric-dependent PBE0, 6 runs (113 atoms): 216 to 600 s each on 16 vCPUs (AMD EPYC, Intel Xeon).", "melt and quench of the insulator on the channel with PET-MAD, 10 runs (237 atoms): 766 to 2,568 s each on 16 vCPUs (AMD EPYC, Intel Xeon).", "r²SCAN relaxation of the stack in our DFT code, 10 runs (237 atoms): 173 to 738 s each on 16 vCPUs (AMD EPYC, Intel Xeon)."]}